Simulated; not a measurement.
{"formula": "BaAl2Ge2", "space_group": "I4/mmm", "property": "band gap", "method": {"name": "HSE06, without phonons or spin–orbit coupling", "program": "dft", "known_error": "In our tests HSE06 closed several narrow gaps, of up to 0.3 eV, and an optical one of 0.75 eV. A zero can also be false where the real crystal has a lower symmetry."}, "notes": ["The remaining notes are on the crystal's structure and ground state.", "A real form can lie above another if it is made at high pressure or temperature. DFT can also misrank two forms, as r²SCAN puts rutile above anatase, and hcp Co above bcc."], "values": {"band_gap_eV": 0.0}, "structure": {"cell": {"a": 4.146, "c": 13.839}, "sites": [["Ba", "2a", 0, 0, 0], ["Al", "4d", 0, 0.5, 0.25], ["Ge", "4e", 0, 0, 0.3615]], "relaxed_in": "r²SCAN", "starting_structure": "a measured one from the Crystallography Open Database"}, "ground_state": {"method": "r²SCAN", "program": "dft", "energy_above_hull_meV_per_atom": 11, "band_gap_eV": 0.0, "magnetic_order": "none"}, "notes_on_the_results": {"notes": ["The valence and conduction bands overlap, by at least 0.50 eV.", "The remaining notes are on the crystal's structure and ground state.", "The crystal lies 11 meV per atom above another structure of this formula, a measured one (COD 1532737) in space group Pnma."]}, "run_times": {"this_property": ["HSE06 single point with band energies (5 atoms, 147 k-points, bands at 5 k-points): 8.3 min on 16 vCPUs (AMD EPYC)."]}}